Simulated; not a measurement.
{"formula": "Sc6Ge2TeS3", "space_group": "C2/m", "property": "relaxed structure and formation energy", "method": {"name": "r²SCAN", "program": "dft", "known_error": "On compounds other than oxides and halides in our tests, it missed measured formation enthalpies by 0.06 eV per atom and volumes by 1.6% on average. Its competing phases and elements may have used any of our builds. Put on one zero, their energies agreed within 0.13 meV per atom in nine of ten, but about one magnetic run in fifty ended in another state."}, "notes": ["A learned potential took the relaxation's first steps, and DFT finished it. No distortion of lower symmetry was looked for, except any that an order of spins or orbitals brings, so the crystal may be unstable against one.", "The values with spin–orbit coupling rest on a further run, with no atom moved. All the others leave it out.", "The hull is built from a list of measured and predicted phases of these elements, in the same method. Most of those were relaxed by a learned potential and then loosely by DFT, which in a few left the potential's cell as it was.", "In our tests the cohesive energies of 22 transition metals missed by 0.4 eV per atom on average, and a compound carries its elements' errors in proportion.", "The states at the Fermi level are averaged over about 0.1 eV.", "A label such as Sc1 counts that element's sites, in the structure's order.", "The formation energy is relative to hcp Sc (ferromagnetic in r²SCAN, unlike the real metal; the moments lower that metal by about 40 meV per Sc atom), diamond Ge, trigonal Te and orthorhombic S₈.", "Our list of phases has no other structure of this formula, so none was compared."], "structure": {"cell": {"a": 16.748, "b": 3.83, "c": 7.746, "beta": 103.15}, "sites": [["Sc", "4i", 0.1677, 0, 0.5836], ["Sc", "4i", 0.1758, 0, 0.0977], ["Sc", "4i", 0.4964, 0, 0.7195], ["Ge", "4i", 0.3328, 0, 0.6645], ["Te", "2a", 0, 0, 0], ["S", "2c", 0, 0, 0.5], ["S", "4i", 0.336, 0, 0.1646]], "relaxed_in": "r²SCAN", "before_relaxation": {"source": "a calculated one from the Alexandria database", "space_group": "C2/m", "cell": {"a": 16.762, "b": 3.831, "c": 7.764, "beta": 103.34}, "sites": [["Sc", "4i", 0.1664, 0, 0.5856], ["Sc", "4i", 0.1762, 0, 0.0958], ["Sc", "4i", 0.497, 0, 0.7187], ["Ge", "4i", 0.3324, 0, 0.6639], ["Te", "2a", 0, 0, 0], ["S", "2c", 0, 0, 0.5], ["S", "4i", 0.3364, 0, 0.1644]]}}, "values": {"formation_energy_eV_per_atom": -1.587, "energy_above_hull_meV_per_atom": 52, "cohesive_energy_eV_per_atom": 5.17, "band_gap_eV": 0.0, "states_at_fermi_level_per_eV_per_atom": 0.3, "unenhanced_sommerfeld_coefficient_mJ_per_K2_per_mol_of_atoms": 0.7, "density_g_per_cm3": 4.38, "volume_Å3_per_atom": 20.16, "magnetic_order": "none", "formation_energy_with_spin_orbit_eV_per_atom": -1.585, "band_gap_with_spin_orbit_eV": 0.0, "states_at_fermi_level_with_spin_orbit_per_eV_per_atom": 0.3, "dimensions_of_bonding": 3, "is_polar": false, "nearest_neighbours_Å": {"Sc–S": 2.57, "Sc–Ge": 2.68, "Sc–Te": 2.87}, "neighbours": {"Sc1": "3 Ge (1 at 2.69 and 2 at 2.71 Å), 3 S (1 at 2.73 and 2 at 2.74 Å) and 11 Sc at 3.70 to 3.83 Å", "Sc2": "3 S (1 at 2.61 and 2 at 2.77 Å), 2 Ge at 2.68 Å, 1 Te at 2.87 Å and 7 Sc at 3.70 to 3.83 Å", "Sc3": "3 S (2 at 2.57 and 1 at 2.75 Å), 1 Ge at 2.68 Å, 2 Te at 2.89 Å and 1 Sc at 3.43 Å", "Ge": "6 Sc (3 at 2.68, 1 at 2.69 and 2 at 2.71 Å) [octahedron, angles 87 to 96°]", "Te": "6 Sc (2 at 2.87 and 4 at 2.89 Å) [TeSc₆ octahedron, angles 83 to 97°]", "S1": "6 Sc (4 at 2.57 and 2 at 2.73 Å) [SSc₆ octahedron, angles 84 to 96°]", "S2": "6 Sc at 2.61 to 2.77 Å [SSc₆ octahedron, angles 87 to 98°]"}, "shortest_distances_of_other_pairs_Å": {"Ge–Ge": 3.83}, "lowest_mixture_of_other_formulas": [{"formula": "Sc4GeS3", "space_group": "I4/mmm", "share_of_atoms": 0.667, "formation_energy_eV_per_atom": -1.856, "structure_is_from": "Alexandria"}, {"formula": "Sc2GeTe", "space_group": "P6_3/mmc", "share_of_atoms": 0.333, "formation_energy_eV_per_atom": -1.204, "structure_is_by_analogy": true}], "energy_above_that_mixture_meV_per_atom": 52}, "notes_on_the_results": {"notes": ["Through its 3 S, Sc1 shares edges with 3 Sc, and corners with 9 Sc (Sc–S–Sc 87 to 180°). Through its 1 Te and 3 S, Sc2 shares edges with 5 Sc, and corners with 10 Sc (Sc–S/Te–Sc 87 to 180°). Through its 2 Te and 3 S, Sc3 shares edges with 8 Sc, and corners with 9 Sc (Sc–S/Te–Sc 88 to 180°). That count leaves out Ge.", "No lower state came from starting with parallel or opposed spins."]}, "run_times": {"relaxation_and_ground_state": ["The learned potential PET-MAD, first guess at the structure, which DFT may not use (12 atoms): 9 s on 4 vCPUs (Intel Xeon).", "r²SCAN single point, 4 runs (12 atoms): from 12 s (36 k-points, spin-polarised) to 17 s (192 k-points, light settings) on 4 vCPUs (AMD EPYC), summing to 62 s.", "r²SCAN single point, 9 runs: from 10 s (12 atoms, 162 k-points, spin-polarised, light settings) to 40 s (24 atoms, 96 k-points, spin-polarised, light settings) on 16 vCPUs (AMD EPYC), summing to 3.2 min.", "r²SCAN relaxation (12 atoms, 160 k-points, 5 steps): 14 s on 16 vCPUs (AMD EPYC).", "r²SCAN single point with band energies (12 atoms, 200 k-points, bands at 282 k-points): 19 s on 16 vCPUs (AMD EPYC).", "r²SCAN single point with density of states (12 atoms, 96 k-points, 768-point k-mesh for the density of states): 18 s on 16 vCPUs (AMD EPYC).", "r²SCAN+SOC single point with density of states (12 atoms, 96 k-points, 768-point k-mesh for the density of states): 43 s on 16 vCPUs (AMD EPYC).", "Together these used 81 vCPU-minutes."]}}